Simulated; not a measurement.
{"formula": "C18H22N2O10", "space_group": "P-1", "property": "spin–orbit splittings at the band edges", "method": {"name": "r²SCAN with spin–orbit coupling", "program": "dft", "known_error": "In our tests on 11 semiconductors with no atom heavier than tellurium, r²SCAN's split-off energies were typically 5% under the measured ones (in Carrier and Wei, arXiv:cond-mat/0403409), while its gaps are usually too narrow, and its spin splittings have had only one test against measurement (Sakano et al., arXiv:1205.3005)."}, "notes": ["The bands, and so the gap, were made self-consistent with spin–orbit coupling, with no atom moved.", "The crystal has an inversion, which with time reversal keeps every level twofold, so no band's spins are split.", "Coordinates of k are in the reciprocal axes of the conventional cell.", "The remaining notes are on the crystal's structure and ground state.", "In a crystal of molecules, the gap in r²SCAN+rVV10 was typically 35 to 45% narrower than by G₀W₀ in our tests."], "structure": {"cell": {"a": 6.813, "b": 6.881, "c": 10.325, "alpha": 95.68, "beta": 110.79, "gamma": 97.25}, "sites": [["C", "2i", 0.0051, 0.0512, 0.2125], ["C", "2i", 0.0183, 0.4711, 0.9424], ["C", "2i", 0.0357, 0.2744, 0.4604], ["C", "2i", 0.1402, 0.8755, 0.6113], ["C", "2i", 0.1543, 0.9887, 0.7355], ["C", "2i", 0.1784, 0.2053, 0.2805], ["C", "2i", 0.1907, 0.3161, 0.4054], ["C", "2i", 0.2094, 0.5619, 0.9196], ["C", "2i", 0.3421, 0.2566, 0.222], ["H", "2i", -0.0106, 0.9646, 0.1147], ["H", "2i", 0.0475, 0.3556, 0.5589], ["H", "2i", 0.0914, 0.6457, 0.1387], ["H", "2i", 0.2889, 0.1069, 0.7902], ["H", "2i", 0.3252, 0.4342, 0.4608], ["H", "2i", 0.3072, 0.9781, 0.1147], ["H", "2i", 0.3296, 0.8097, 0.3972], ["H", "2i", 0.3582, 0.5256, 0.7904], ["H", "2i", 0.4032, 0.0258, 0.6093], ["H", "2i", 0.413, 0.6633, 0.3099], ["H", "2i", 0.4715, 0.1669, 0.0825], ["O", "2i", 0.2241, 0.4689, 0.8069], ["O", "2i", 0.2916, 0.906, 0.557], ["O", "2i", 0.3381, 0.7058, 0.9965], ["O", "2i", 0.3914, 0.8005, 0.3254], ["O", "2i", 0.4574, 0.4263, 0.2586], ["N", "2i", 0.3633, 0.1247, 0.1263]], "relaxed_in": "r²SCAN+rVV10", "starting_structure": "a measured one from the Crystallography Open Database"}, "values": {"r²SCAN_gap_without_the_coupling_eV": 2.4, "r²SCAN_gap_with_the_coupling_eV": 2.4, "valence_top_at": "Γ", "conduction_bottom_at": "zone-boundary point k = (−0.5, 0.5, 0.5)", "valence_spin_splitting_meV": 0, "valence_spin_splitting_coefficient_α_eV_Å": 0, "conduction_spin_splitting_meV": 0, "conduction_spin_splitting_coefficient_α_eV_Å": 0}, "ground_state": {"method": "r²SCAN+rVV10", "program": "dft", "energy_above_hull_meV_per_atom": 150, "magnetic_order": "none"}, "notes_on_the_results": {"notes": ["Without the coupling, neither edge is a threefold level that lies clear of the other bands, so no split-off energy is given.", "The remaining notes are on the crystal's structure and ground state.", "Its volume ends 10% smaller than in the measured structure from which it began. The calculation leaves out thermal and zero-point expansion."]}, "run_times": {"this_property": ["r²SCAN single point, 2 runs (52 atoms): 5 s (24 k-points) and 27 s (112 k-points) on 16 vCPUs.", "r²SCAN single point with band energies, 2 runs (52 atoms, 24 k-points): 8 s (bands at 29 k-points) and 25 s (bands at 91 k-points) on 16 vCPUs.", "r²SCAN+SOC single point with band energies (52 atoms, 24 k-points, with a search for the band edges over many further k-points): 30 s on 16 vCPUs (Intel Xeon).", "Together these used 25 vCPU-minutes."]}}